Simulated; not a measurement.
{"formula": "Cu2PuO2(PO4)2", "space_group": "C2/m", "property": "magnetic ground state among collinear orders", "method": {"name": "r²SCAN", "program": "dft", "known_error": "On compounds of Ce, Yb and the actinides in our tests, it told rightly whether a magnet has a net moment or is an antiferromagnet in 29 of 41, and gave moments to 30 of 43 that have no magnetic order."}, "notes": ["The moments are spins alone, and a site's is that within a sphere whose radius is about 0.4 of its atom's shortest bond.", "A label such as O1 counts that element's sites, in the structure's order.", "The values with spin–orbit coupling rest on a further run, with no atom moved and the spins started along c. All the others leave it out. A small change in an actinide's spin doesn't show that the coupling matters little.", "A partly filled 5f shell has several states in r²SCAN, and a calculation can end in one that is up to 0.1 eV per atom above the lowest, with another gap and another ranking of the magnetic orders.", "The moments on plutonium are the spins alone, without the orbital moment, which opposes the spin and is usually as large or larger. The real moments on plutonium, and their order, may be quite different, or they may vanish.", "r²SCAN puts the filled 5f levels of plutonium too high and the empty ones too low, so the real gap may be much wider than r²SCAN's, as it was by 1.5 to 2 eV in our tests of three dioxides."], "caution": "Some of these results are doubtful; see the notes after them.", "values": {"magnetic_order": "antiferromagnetic", "kind_of_order_is_decided_in_this_method": true, "net_moment_μB_per_formula_unit": 0.0, "site_moments_μB": {"Cu": [0.7, -0.7], "Pu": [1.66, -1.66], "O1": [0.1, -0.1]}, "with_spin_orbit": {"sizes_of_spin_moments_μB": {"Cu": 0.7, "Pu": 1.54}}, "without_it_on_the_same_k_points": {"sizes_of_spin_moments_μB": {"Cu": 0.7, "Pu": 1.66}}, "list_of_orders": [{"order": "the ground state's order (spins opposed in all of the Cu–Cu pairs at 2.88 Å, half of the Cu–Pu pairs at 3.98 Å, all of the Cu–Cu pairs at 5.03 Å and all at 7.06 Å)", "energy_meV_per_magnetic_atom": -12.7}, {"order": "spins opposed in half of the Cu–Cu pairs at 2.88 Å, 1/4 of the Cu–Pu pairs at 3.98 Å, all of the Cu–Cu pairs at 5.03 Å and half at 7.06 Å", "energy_meV_per_magnetic_atom": -10.7}, {"order": "spins opposed in none of the Cu–Cu pairs at 2.88 Å, all of the Cu–Pu pairs at 3.98 Å, all of the Cu–Cu pairs at 5.03 Å and all at 7.06 Å", "energy_meV_per_magnetic_atom": -9.5}, {"order": "Cu opposed to Pu (spins opposed in none of the Cu–Cu pairs at 2.88 Å, all of the Cu–Pu pairs at 3.98 Å, none of the Cu–Cu pairs at 5.03 Å and none at 7.06 Å)", "energy_meV_per_magnetic_atom": -3.4}, {"order": "parallel spins", "energy_meV_per_magnetic_atom": 0}]}, "structure": {"cell": {"a": 14.092, "b": 5.779, "c": 5.021, "beta": 106.24}, "sites": [["Cu", "4e", 0.25, 0.25, 0], ["Pu", "2c", 0, 0, 0.5], ["P", "4i", 0.3484, 0, 0.5768], ["O", "4i", 0.0862, 0, 0.8307], ["O", "4i", 0.2794, 0, 0.2711], ["O", "4i", 0.2793, 0, 0.773], ["O", "8j", 0.0909, 0.2807, 0.3713]], "relaxed_in": "r²SCAN", "starting_structure": "a guess, made by putting other elements into another crystal's structure, and relaxing or resizing it with learned potentials"}, "ground_state": {"method": "r²SCAN", "program": "dft", "energy_above_hull_meV_per_atom": 0}, "notes_on_the_results": {"notes": ["By their coarse meshes of k-points, the list's energies can be several meV off.", "Spins are opposed in all of the Cu–Cu pairs at 2.89 Å and in half of the Cu–Pu pairs at 3.98 Å.", "This is the lowest state found from 12 collinear starts. The list's distances and energies, per Cu or Pu atom, are from rougher runs with fewer k-points, on the structure relaxed from parallel spins. With the two compared states relaxed and with the full k-points, this state lies 13.1 meV per Cu or Pu atom below parallel spins. The list leaves out further states, from −7.8 up."]}}